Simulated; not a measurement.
{"formula": "Ta5Ge3B", "space_group": "P6_3/mcm", "property": "orbital make-up of the electronic states", "method": {"name": "r²SCAN, with Löwdin's projections of the states", "program": "our DFT code", "known_error": "In our tests on 61 crystals, our DFT code and VASP agreed within 0.05 eV on a centre and 1 point on a share nine times in ten, but another choice of orbitals often changes a share by 10 to 60% of itself, and typically moves a centre by 0.1 eV, or by 0.3 for an early metal's d and 0.7 for a metal's p."}, "notes": ["Our DFT code projects the states on free atoms' orbitals, made orthogonal by Löwdin's method, and our own script averages over energy, so counts and shares are approximate.", "A shell's centre is the mean energy of the middle 80% of its filled states, over all its element's atoms, and its marks are the means around their 10% and 90% points. Its count includes its share of the bonds, so a formally empty shell has one too.", "Energies are from the Fermi level, and states are counted down to −17 eV. A shell may have gaps between its marks, so its centre is a mean and needn't be a level. Weight in a distant band can pull a mark far out, and the centre too.", "Densities of states are of both spins, and are converged to about 5%, except beside narrow peaks and in dips. Those at the Fermi level are averaged over about 0.1 eV, so beside a steep edge they take in its tail.", "The rest of the states lies in shells that aren't named, such as most elements' outer s, or in no orbital, as between the atoms. Most metals' empty p shells aren't projected on, so their neighbours' counts and shares take in part of that weight.", "These states are calculated without spin–orbit coupling, which would split Ta 5d."], "values": {"filled_shells": {"Ta 5d": {"electrons_per_atom": 4.1, "centre_eV": -3.31, "lower_mark_eV": -7.5, "upper_mark_eV": -0.9}, "Ge 4s": {"electrons_per_atom": 1.2, "centre_eV": -10.25, "lower_mark_eV": -11.9, "upper_mark_eV": -6.2}, "Ge 4p": {"electrons_per_atom": 2.9, "centre_eV": -4.45, "lower_mark_eV": -7.4, "upper_mark_eV": -2.3}, "B 2p": {"electrons_per_atom": 2.5, "centre_eV": -4.05, "lower_mark_eV": -7.4, "upper_mark_eV": -1.7}}, "states_at_the_fermi_level_per_eV_per_atom": 0.43, "mean_states_per_eV_per_atom_in_ranges_from_the_fermi_level": {"−1.5 to 0 eV": 0.31, "−0.3 to 0 eV": 0.4, "0 to 0.3 eV": 0.37, "0 to 1.5 eV": 0.55}, "shares_at_the_fermi_level_percent": {"Ta 5d": 82, "Ge 4p": 8, "B 2p": 4, "Ge 4s": 1, "the rest": 5}, "states_at_the_fermi_level_per_eV_per_atom_of_its_element": {"Ta 5d": 0.63, "Ge 4s": 0.015, "Ge 4p": 0.1, "B 2p": 0.14}}, "structure": {"cell": {"a": 7.687, "c": 5.326}, "sites": [["Ta", "4d", "1/3", "2/3", 0], ["Ta", "6g", 0.244, 0, 0.25], ["Ge", "6g", 0.5984, 0, 0.25], ["B", "2b", 0, 0, 0]], "relaxed_in": "r²SCAN", "starting_structure": "a calculated one from the Materials Project"}, "ground_state": {"method": "r²SCAN", "program": "our DFT code", "energy_above_hull_meV_per_atom": 12, "magnetic_order": "none"}, "notes_on_the_results": {"notes": ["Within 1.5 eV of the Fermi level the density of states, per eV and atom and averaged over about 0.1 eV, is highest (0.70) at the upper end of that range. Within 1.5 eV of the Fermi level it is lowest (0.23) at −1.10 eV."]}, "run_times": {"this_property": ["Our DFT code, r²SCAN single point with density of states (18 atoms, 252 k-points, 1,300-point k-mesh for the density of states): 32 s on 16 vCPUs (AMD EPYC)."]}}